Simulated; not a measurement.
{"series": "Core levels after adsorption of Br on Ru(0001)", "what_changes": "how the surface is ended", "about": "These values are gathered from the members' own records, and the series may have further members that aren't given here. A pair of members is compared in the methods that have both. The methods disagree on it if two put it in opposite orders, each by more than any stated margin, and it's otherwise too close to tell if one is within that margin. Signs are counted likewise. A percentage is null where the mean size is within the margin. Agreement between methods doesn't show that they're right.", "quantities": [{"quantity": "Br 3d5/2 binding energy from the Fermi level, in eV", "methods_and_checks": ["Plane-wave PAW DFT in VASP 6.6.1, as the difference of total energies with and without a core hole, corrected on a surface for the hole's periodic images. Each functional takes the same structure, which r²SCAN+rVV10 in our DFT code relaxed, mostly from a learned potential's proposal. Each element's binding energies are tied to one measured line, so the functionals' agreement on their size shows little, and it's their changes between members that test them. The runs have a frozen core, and on our test molecules r²SCAN's 2p shifts of Al, Si, P and S were on average 6 to 7% larger than all-electron PySCF's, by up to 0.6 eV, and some metals' were off by as large a share or more. A small shift whose initial- and final-state parts nearly cancel can be off by a larger one. A member with unlike atoms of an element gives the sort that its note names. Unless the quantity names an element, that atom can be of another element from one member to the next, as the one that binds comes first. Outside metals each face has its own zero, its vacuum level, so a change of binding energy between faces includes that of their potentials, and spectra wouldn't show it as it stands. Members can differ in their site and coverage, and their own records have the known errors."], "members": [{"member": "bare Ru(0001)", "note": "3d5/2 of Br, bonded to 3 Ru of the surface", "r²SCAN": 69.3, "RPBE": 69.4, "PBEsol": 69.4}, {"member": "Ru(0001), with a full layer of H in fcc hollows", "note": "3d5/2 of Br, bonded to 3 Ru of the surface", "r²SCAN": 68.94, "RPBE": 69.05, "PBEsol": 69.09}, {"member": "Ru(0001), with a quarter layer of O in hcp hollows (2×2)", "note": "3d5/2 of Br, bonded to 3 Ru of the surface", "r²SCAN": 69.11, "RPBE": 69.22, "PBEsol": 69.22}], "agreement": {"margin": 0.1, "all methods": {"on_each_member's_sign": {"agree": 3, "disagree": 0}, "on_each_pair's_order": {"agree": 3, "disagree": 0}}, "RPBE against r²SCAN": {"on_each_member's_sign": {"agree": 3, "disagree": 0}, "on_each_pair's_order": {"agree": 3, "disagree": 0}, "mean_difference": 0.107, "mean_absolute_difference_as_percent_of_the_mean_size": 0.2, "mean_absolute_difference_in_changes_between_members_as_percent_of_their_mean_size": 2.8}, "PBEsol against r²SCAN": {"on_each_member's_sign": {"agree": 3, "disagree": 0}, "on_each_pair's_order": {"agree": 3, "disagree": 0}, "mean_difference": 0.12, "mean_absolute_difference_as_percent_of_the_mean_size": 0.2, "mean_absolute_difference_in_changes_between_members_as_percent_of_their_mean_size": 13.9}}}, {"quantity": "shift from the substrate's own line, of a surface atom that the species has changed, in eV", "methods_and_checks": ["Plane-wave PAW DFT in VASP 6.6.1, as the difference of total energies with and without a core hole, corrected on a surface for the hole's periodic images. Each functional takes the same structure, which r²SCAN+rVV10 in our DFT code relaxed, mostly from a learned potential's proposal. Each element's binding energies are tied to one measured line, so the functionals' agreement on their size shows little, and it's their changes between members that test them. The runs have a frozen core, and on our test molecules r²SCAN's 2p shifts of Al, Si, P and S were on average 6 to 7% larger than all-electron PySCF's, by up to 0.6 eV, and some metals' were off by as large a share or more. A small shift whose initial- and final-state parts nearly cancel can be off by a larger one. A member with unlike atoms of an element gives the sort that its note names. Unless the quantity names an element, that atom can be of another element from one member to the next, as the one that binds comes first. Outside metals each face has its own zero, its vacuum level, so a change of binding energy between faces includes that of their potentials, and spectra wouldn't show it as it stands. Members can differ in their site and coverage, and their own records have the known errors."], "members": [{"member": "bare Ru(0001)", "note": "3d5/2 of surface Ru bonded to 9 Ru, and to Br of the species", "r²SCAN": -0.29, "RPBE": -0.27, "PBEsol": -0.25}, {"member": "Ru(0001), with a full layer of H in fcc hollows", "note": "3d5/2 of surface Ru bonded to 2 H and 9 Ru, and to Br of the species", "r²SCAN": -0.15, "RPBE": -0.14, "PBEsol": -0.15}, {"member": "Ru(0001), with a quarter layer of O in hcp hollows (2×2)", "note": "3d5/2 of surface Ru bonded to O and 9 Ru, and to Br of the species", "r²SCAN": 0.2, "RPBE": 0.18, "PBEsol": 0.19}], "agreement": {"margin": 0.1, "all methods": {"on_each_member's_sign": {"agree": 3, "disagree": 0}, "on_each_pair's_order": {"agree": 2, "disagree": 0, "too_close_to_tell": 1}}, "RPBE against r²SCAN": {"on_each_member's_sign": {"agree": 3, "disagree": 0}, "on_each_pair's_order": {"agree": 3, "disagree": 0}, "mean_difference": 0.00333, "mean_absolute_difference_as_percent_of_the_mean_size": 7.8, "mean_absolute_difference_in_changes_between_members_as_percent_of_their_mean_size": 8.2}, "PBEsol against r²SCAN": {"on_each_member's_sign": {"agree": 3, "disagree": 0}, "on_each_pair's_order": {"agree": 2, "disagree": 0, "too_close_to_tell": 1}, "mean_difference": 0.01, "mean_absolute_difference_as_percent_of_the_mean_size": 7.8, "mean_absolute_difference_in_changes_between_members_as_percent_of_their_mean_size": 10.2}}}]}